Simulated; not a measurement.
{"formula": "BaMgIn2Ga2", "space_group": "P-3m1", "property": "Bader charges", "method": {"name": "r²SCAN, with Bader's analysis of the density", "program": "our DFT code", "known_error": "In our tests on over 100 crystals, our DFT code's and VASP's mean charges of an element differed by 0.01 e in the median, and by about 0.3 e at most, in perchlorates, where our DFT code's match a calculation with all the electrons."}, "notes": ["A Bader charge is not an oxidation state: in a salt it's usually smaller, and in an alloy it also counts how the atoms share the space.", "Our own script averages the atoms' charges, and gives any maximum of the density on a bond between two like atoms of a non-metal or metalloid to those atoms.", "Electrons between the atoms, as in an electride, count as an atom's unless the density has a maximum there."], "values": {"mean_charges_e": {"Ba": 1.2, "Mg": 1.42, "In": -0.58, "Ga": -0.73}, "mean_basin_volumes_Å3": {"Ba": 29.9, "Mg": 8.5, "In": 31.3, "Ga": 27.9}}, "structure": {"cell": {"a": 4.843, "c": 7.726}, "sites": [["Ba", "1a", 0, 0, 0], ["Mg", "1b", 0, 0, 0.5], ["In", "2d", "1/3", "2/3", 0.3118], ["Ga", "2d", "1/3", "2/3", 0.6971]], "relaxed_in": "r²SCAN", "starting_structure": "a calculated one from the Alexandria database"}, "ground_state": {"method": "r²SCAN", "program": "our DFT code", "energy_above_hull_meV_per_atom": 96, "magnetic_order": "none"}, "run_times": {"this_property": ["Our DFT code, r²SCAN single point with Bader charges (6 atoms, 700 k-points): 10 s on 4 vCPUs (AMD EPYC)."]}}